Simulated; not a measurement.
{"formula": "Cr2NiRh6", "space_group": "Fmmm", "property": "Bader charges", "method": {"name": "r²SCAN, with Bader's analysis of the density", "program": "our DFT code", "known_error": "In our tests on over 100 crystals, our DFT code's and VASP's mean charges of an element differed by 0.01 e in the median, and by about 0.3 e at most, in perchlorates, where our DFT code's match a calculation with all the electrons."}, "notes": ["Sites are numbered by element in the order of the structure's list, and are given only where an element's atoms differ by 0.05 e or more.", "A Bader charge is not an oxidation state: in a salt it's usually smaller, and in an alloy it also counts how the atoms share the space.", "Our own script averages the atoms' charges, and gives any maximum of the density on a bond between two like atoms of a non-metal or metalloid to those atoms.", "Electrons between the atoms, as in an electride, count as an atom's unless the density has a maximum there.", "The remaining notes are on the crystal's structure and ground state.", "r²SCAN puts the magnetic metals Cr, Fe and Co too low in energy beside many of their compounds, so one that has been made can seem unstable, most of all where that element is among its competing phases.", "r²SCAN can give a metal moments that are too large, or that the real one lacks, and can choose the wrong order."], "structure": {"cell": {"a": 3.786, "b": 11.061, "c": 11.38}, "sites": [["Cr", "8i", 0, 0, 0.3413], ["Ni", "4a", 0, 0, 0], ["Rh", "8h", 0, 0.3362, 0], ["Rh", "16m", 0, 0.1598, 0.1682]], "relaxed_in": "r²SCAN", "starting_structure": "a calculated one from the Alexandria database"}, "values": {"mean_charges_e": {"Cr": 0.96, "Ni": -0.03, "Rh": -0.32}, "charges_of_unlike_sites_e": {"Rh1": -0.27, "Rh2": -0.34}, "mean_basin_volumes_Å3": {"Cr": 9.6, "Ni": 11.0, "Rh": 14.8}}, "ground_state": {"method": "r²SCAN", "program": "our DFT code", "energy_above_hull_meV_per_atom": 62, "magnetic_order": "ferrimagnetic"}, "run_times": {"this_property": ["Our DFT code, r²SCAN single point with Bader charges (9 atoms, 900 k-points, spin-polarised): 75 s on 16 vCPUs (AMD EPYC)."]}}